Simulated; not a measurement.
{"fragment": "HCO", "formula": "CHO", "covered_by": "CO*, 12 in the cell, or 10.7 a nm²", "face": "Mo(110)", "about": "Part of a network of reactions for the thermal atomic layer deposition of Mo on itself. The slab was cut from the crystal at rev-vdW-DF2's lattice (a = 3.149 Å), and is 6.7 Å thick, with its lowest 50% of atoms held. In rev-vdW-DF2's tests of this slab with Cl, CO and an adatom, a finer k-mesh than the energies' moved an energy of adsorption by up to 0.03 eV (1.5%), a wider cell (where the site was the same) by 0.02 eV (0.8%), and more held layers by 0.02 eV (0.9%), where the percentages are of those energies' mean size. ", "method": "Plane-wave PAW DFT in our DFT code. rev-vdW-DF2 made the structures and vibrations, from starts that learned potentials proposed, and r²SCAN+rVV10, optB88-vdW and RPBE are single points on those structures. optB88-vdW is close kin to rev-vdW-DF2, so their agreement shows little. RPBE has no dispersion, so it binds large fragments too weakly, to the slab and to each other. A star marks what is adsorbed. Energies are electronic, with no zero-point energy unless they say so. PET-MAD ran with D3 dispersion. The slab is Mo64, with its lowest 32 atoms held, in a cell of 1.12 nm² by 22.5 Å, with a dipole correction. Its k-mesh is 2×2 shifted for structures and 3×3 for energies, which are extrapolated from a Gaussian smearing of 0.2 eV. Each energy had a search for lower electronic states. rev-vdW-DF2's also tested for a magnet, and the other methods have spin only where it found one. In a bond or a structure the slab's atoms are marked (s) and the layer's (l), and z is from the slab's highest atom under the layer alone. Atoms count as bonded within 1.22 times the sum of their covalent radii plus 0.1 Å, and hollows of different stacking aren't told apart. Wavenumbers are with the slab held still, so by the reduced mass the stretch of a bond to one of its atoms is too low, by up to about half where that atom is much the lighter. The layer is held still too, so the stretch of a heavy atom's bond to one of its light atoms can be several times too low. The layer's copies are spectators, and whatever the equation names is added to them. Every structure has that same count, which stay whole on the slab but are arranged anew, and its energy is taken against the layer alone, as its own search arranged it, which needn't be the lowest way. What is added can squeeze the spectators into the rest of a small cell, which can cost more than on a wide face at this coverage. Only a metal atom that is added, bare or in a complex, may bond to spectators, and not if one of its ligands is their like. Any other bond to one counts as another species, and so as another step. Whether such a layer would form, or last at a process's temperature, isn't tested here.", "the_layer_alone_in_rev-vdW-DF2": {"copies_by_their_bonds": {"C to 1 Mo": 8, "C to 3 Mo": 4}}, "known_errors": ["Against 9 binding energies of H, O and small molecules on Ru, Rh and Ir, derived from measurements, the mean absolute error was 0.33 eV (29% of the mean size) in rev-vdW-DF2, 0.49 (43%) in r²SCAN+rVV10, 0.33 (29%) in optB88-vdW and 0.29 (25%) in RPBE. In rev-vdW-DF2, all of them were too strong. RPBE's error is mostly that of NH₃ and two alkanes, which it binds too weakly or not at all. In rev-vdW-DF2, 7 differences between them of over 0.2 eV (0.61 on average) were 25% off, and 100% had the right sign. So rev-vdW-DF2 missed our pass mark (0.2 eV and 25%, with differences under 50% off and 85% right in sign). Trends between faces are barely tested. No measured case had a halogen, a precursor or a large ligand, or was on Mo or a compound.", "That check is of clean faces. Among spectators only two values were checked, water's binding among O on Ru and CO's barrier to burning among O on Rh (with 0.44 of a layer, against the measured 0.5), and the mean absolute error was 0.18 eV (20% of the mean size) in rev-vdW-DF2, 0.33 (37%) in r²SCAN+rVV10, 0.18 (21%) in optB88-vdW and 0.27 (30%) in RPBE. These are too few for a pass.", "A lower arrangement may exist. A fragment that is no step's reactant has seldom had such a start.", "Of 161 random states and tops on covered faces, a search twice as long from another seed found one lower by over 0.1 eV for 29 (18%), by 1.12 eV at most, and only a higher one for 25. It found one for 1 of the 2 that had none.", "In 14 random cases with no spin in the narrower cells, VASP's r²SCAN+rVV10 gave the saddles' heights over their two ends within 0.008 eV of this program's on average (1.0% of their mean size), and 0.04 eV at worst."], "search": "The learned potential PET-MAD relaxed 72 starts, and then 32 changes to the lowest. Some were set aside, as it bonded to a spectator (20 starts); it broke up (3 starts). Another learned potential relaxed the lowest again. DFT relaxed 5 of the proposed structures.", "reaction": "CH4(g) + H2O(g) → HCO* + 2.5 H2(g)", "its_energy_eV": {"covered": {"rev-vdW-DF2": 1.16, "r²SCAN+rVV10": 1.03, "optB88-vdW": 1.3, "RPBE": 2.62, "range": "1.59 eV, 104% of their mean size (0.27 eV without RPBE)", "signs": "agree"}, "clean": {"rev-vdW-DF2": 0.19, "r²SCAN+rVV10": 0.25, "optB88-vdW": 0.16, "RPBE": 0.96}}, "rise_from_the_clean_face_eV": {"rev-vdW-DF2": 0.97, "r²SCAN+rVV10": 0.78, "optB88-vdW": 1.15, "RPBE": 1.67, "range": "0.89 eV, 78% of their mean size (0.37 eV without RPBE)", "signs": "agree"}, "in_rev-vdW-DF2": {"bonded": "C to 3 Mo; O to 3 Mo", "bonded_on_the_clean_face": "C to 3 Mo; O to 2 Mo", "bonds_to_the_slab_Å": {"C1–Mo(s)": [2.16, 2.33, 2.35], "O3–Mo(s)": [2.12, 2.25, 2.27]}, "own_bonds_Å": {"C1–H2": 1.1, "C1–O3": 1.4}, "bader_charge_e": -1.02, "bader_charges_e": {"C1": -0.06, "H2": 0.12, "O3": -1.07}, "work_function_eV": {"the_layer_alone": 6.63, "with_it": 6.63}, "wavenumbers_cm-1": "181 244 276 356 551 782 898 1279 2991", "to_the_nearest_spectators_Å": ["C1–C(l) 2.57", "O3–C(l) 3.01", "O3–C(l) 3.07"], "structure_Å": "C1 0.00 0.00 1.54; H2 -0.17 0.10 2.62; O3 1.15 -0.77 1.36; Mo(s) -0.39 -1.63 -0.08; Mo(s) -1.26 0.93 0.06; Mo(s) 1.44 0.95 -0.05; Mo(s) 2.39 -1.66 -0.12; C(l) -2.04 1.54 1.83; C(l) -0.29 -3.41 1.65; C(l) 3.14 1.55 1.61"}, "run_times": ["a search for a fragment's layers with the learned potential PET-MAD (104 atoms): 2,762 s on 16 vCPUs (AMD EPYC).", "anneals by molecular dynamics, and relaxations with a learned potential, and not DFT (88 atoms): 91 s on one shared H100.", "relaxations with a learned potential, and not DFT, 2 runs (88 to 91 atoms): 1 s each on one shared H100.", "rev-vdW-DF2 relaxation of a slab in our DFT code, 9 runs (88 to 91 atoms): 81 to 434 s each on 16 vCPUs (AMD EPYC, Intel Xeon).", "rev-vdW-DF2 single point on a slab in our DFT code, with a search for lower electronic states, 3 runs (88 to 91 atoms): 35 to 449 s each on 16 vCPUs (AMD EPYC, Intel Xeon).", "a search for a fragment's poses with the learned potential PET-MAD (67 atoms): 72 s on 16 vCPUs (AMD EPYC).", "a search for a fragment's poses among spectators with the learned potential PET-MAD (91 atoms): 478 s on 16 vCPUs (Intel Xeon).", "r²SCAN+rVV10 single point on a slab in our DFT code, with a search for lower electronic states, 2 runs (88 to 91 atoms): 129 to 186 s each on 16 vCPUs (AMD EPYC).", "optB88-vdW single point on a slab in our DFT code, with a search for lower electronic states, 2 runs (88 to 91 atoms): 55 to 93 s each on 16 vCPUs (AMD EPYC).", "RPBE single point on a slab in our DFT code, with a search for lower electronic states, 2 runs (88 to 91 atoms): 42 s each on 16 vCPUs (AMD EPYC).", "rev-vdW-DF2 force constants of an adsorbate by finite differences in our DFT code (91 atoms): 264 s on 16 vCPUs (AMD EPYC)."]}